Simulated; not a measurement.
{"formula": "MnO", "space_group": "Fm-3m", "property": "the gap and the moments in HISS, a hybrid with two range separations", "method": {"name": "a middle-range hybrid, starting from the crystal as relaxed in r²SCAN+U (U = 1.7 eV on Mn)", "program": "dft", "run_in": "HISS", "in_general": "HISS has exact exchange only at middle range (Lucero et al., 2012). Spin–orbit coupling and zero-point motion are left out. Allowing for those, in our tests it usually beat HSE06 in main-group semiconductors above 1.5 eV (tetrahedral ones mostly within 0.3), copper and silver halides, and wide-gap ionic crystals, though there it stays too narrow. Narrower gaps were too wide, and transition-metal oxides' by up to 3 eV. The DFT code gives the levels and the moments, and our own scripts find the band edges among them.", "caveats": ["The authors of HISS fitted its three parameters partly to the band gaps of a small set of solids, and this crystal may have been among them."]}, "notes": ["The DFT code calculated the crystal as relaxed in r²SCAN+U, with no atom moved and in its magnetic order, in HISS, which has exact exchange only at middle range, on PBE: at most 36%, where two electrons are 0.8 Å apart, and none where they meet or are far apart."], "values": {"band_gap_by_HISS_in_eV": 4.05, "excess_of_the_least_direct_gap_over_the_band_gap_by_HISS_in_eV": 0.64}, "structure": {"cell": {"a": 4.442}, "sites": [["Mn", "4a", 0, 0, 0], ["O", "4b", 0.5, 0.5, 0.5]], "relaxed_in": "r²SCAN+U (U = 1.7 eV on Mn)", "starting_structure": "a measured one from the Crystallography Open Database"}, "notes_on_the_results": {"notes": ["Band gap (HISS): 4.05 eV, indirect. The least direct gap is 4.69 eV. That is in the zone of the magnetic cell, which is twice as large as the crystal's primitive cell and folds its bands. r²SCAN+U's own gap is 2.09 eV, and its least direct gap is 2.70 eV.", "Moments in HISS: Mn 4.30 (4.25 before) μB, with a net moment of 0.00 μB per formula unit."]}, "run_times": {"this_calculation": ["HISS single point with band energies (4 atoms, 196 k-points, bands at 4 k-points, spin-polarised): 2.9 min on 16 vCPUs (Intel Xeon)."]}}